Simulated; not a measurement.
{"formula": "HgCd2O3", "space_group": "R-3m", "property": "barrier to an ion's migration", "of": {"ion": "Cd", "charge": 2, "mechanism": "vacancy", "path": "the easiest"}, "method": {"name": "r²SCAN in a supercell, on paths from nudged elastic bands in the learned potential PET-MAD", "program": "The DFT code, with UPET 0.3.1 and ASE 3.30 for the paths", "known_error": "For doubly charged ions in crystals without moments we have compared only four barriers with measurements, which plain r²SCAN missed by 0.1 to 0.3 eV, three of them too low."}, "notes": ["The barrier is the least energy, above the lowest form of one isolated vacancy, at which the hops that were found join into an endless path. The energy to make the vacancy, its binding to other defects, and zero-point motion are left out.", "The supercell has 96 atoms and repeats every 11.9 Å, with the crystal's lattice held. The vacancy is made by removing Cd²⁺, against a uniform background charge, so no polaron goes with it.", "The potential's own figures and the neighbours at the saddle come from structures that the learned potential PET-MAD relaxed and DFT didn't. The potential was trained on r²SCAN, and has no notion of charge.", "Within one search, any second potential only recalculates the energies, with no atom moved, and its figures aren't given here.", "The search follows a limited number of forms and hops, and can miss a lower path.", "Fixed settings of the search for hops, unless a run says otherwise: BFGS relaxes the defect's forms to 0.015 eV/Å or for 150 steps, whichever comes first. Each hop is first relaxed halfway along, in up to 5 of the roomiest ways past the atoms in between. Only hops that may bear on a barrier, and a few more, get a band, by one of those ways. Another way gets one only if its middle lies below that band's top, so a lower way can be missed. A band starts with 5 to 9 images between its ends, and has springs of 1 eV/Å² and the improved tangent. FIRE moves it to 0.3 eV/Å or for 25 steps, and then, with its top image climbing and looser limits for the others, to 0.04 eV/Å or for 80 steps. A band that passes a resting place is split there. A top image that hasn't settled is then moved on its own, by BFGS. A hop is given up if its ends relax to other places, if over 0.12 eV/Å is left on its top image, or if an atom jumps over 2.2 Å between images. In a larger cell BFGS relaxes each form and saddle to 0.01 eV/Å or for 110 steps, with a saddle kept from moving along its unstable mode, or along its band if none is found. It counts as lost there if its fastest atom's distance to one of its 4 nearest neighbours changes by over 0.3 Å. Any band still running 120 minutes into the search is stopped, and so is any relaxation at 180 minutes.", "Fixed settings of the denser bands in PET-MAD: up to 12 hops that still have no saddle, and may decide the easiest path or the barrier that was asked for, get such bands from two starts, and keep the lower. Those have 7 to 35 images between their ends, whatever number the run has set, and springs of 5 eV/Å². FIRE moves them whole for up to 250 steps, and only then do their top images climb, by BFGS. They are given up 220 minutes into the search, and in this potential the search's other two limits on time are 180 minutes longer than usual.", "Fixed settings of DFT's correction of a hop: it takes up to 10 quasi-Newton steps, which start from the potential's force constants and move no atom over 0.2 Å. They end once the next is predicted to change the energy by under 0.02 eV, or 0.06 after the last that is allowed, and that change is added. A saddle whose first forces reach 0.15 eV/Å (rms) is also tested by a step off it, if any step is left.", "The values leave out spin–orbit coupling.", "The remaining notes are on the crystal's structure and ground state.", "The gap of an oxide of Zn, Cd, In or tetravalent Sn in r²SCAN is often half the real one."], "caution": "Some of these results are doubtful; see the notes after them.", "structure": {"cell": {"a": 3.42, "c": 26.827}, "sites": [["Hg", "3a", 0, 0, 0], ["Cd", "6c", 0, 0, 0.2161], ["O", "3b", 0, 0, 0.5], ["O", "6c", 0, 0, 0.0736]], "relaxed_in": "r²SCAN", "starting_structure": "a calculated one from the Alexandria database"}, "values": {"barrier_eV": 0.86, "path_crosses_the_crystal": "in the ab plane", "hops_calculated_in_DFT": [{"between": "two Cd sites", "length_Å": 3.42, "direction": "along a", "saddle_above_the_lowest_form_eV": 0.86}, {"between": "two Cd sites", "length_Å": 3.3, "saddle_above_the_lowest_form_eV": 1.03}], "neighbours_of_the_moving_ion": {"at_the_limiting_saddle": "4 O at 2.06 to 2.39 Å and 3 Cd at 2.93 to 3.36 Å", "nearest_other_atom_there": "O at 3.36 Å", "nearest_O_there_had_they_not_moved": "1.50 to 2.57 Å", "nearest_O_when_it_is_on_its_lattice_site": "6 at 2.30 to 2.38 Å"}, "by_the_learned_potential_alone": {"barrier_without_size_correction_eV": null, "energies_along_the_limiting_hop_without_size_correction_eV": [0.0, 0.15, 0.55, 0.76, 0.77, 0.76, 0.52, 0.15, 0.0], "limiting_hop_bows_by_Å": 0.4}}, "ground_state": {"method": "r²SCAN", "program": "dft", "energy_above_hull_meV_per_atom": 7, "magnetic_order": "none"}, "notes_on_the_results": {"notes": ["For the lowest vacancy, the limiting saddle and the other saddle, DFT's energy is that of a structure which the potential relaxed and DFT didn't, since DFT's forces on it were already small.", "The barrier isn't corrected for the strain between the defect and its periodic copies, which is often worth 0.1 eV. The potential's correction, from a cell of 192 atoms (13.7 Å), wasn't applied, since its energies shift there against each other by up to 0.36 eV, which is more than strain would explain, so the cell's size may matter more than usual. With the larger cell's energies, the potential's own barrier would go from 0.77 to 0.42 eV. No elastic band was run there, and its forms and saddles were only relaxed again, so one of them may have turned into another. By a sum over point charges, the charge's interaction with its copies makes the barrier too high by about 0.4 eV divided by the static permittivity, which wasn't calculated.", "On the potential's vacancy and saddle, r²SCAN found forces of 0.05 eV/Å (rms), for which the change from relaxing, under 0.02 eV, was only estimated.", "Of 3 candidate hops, the potential has a finished band for 2. Those with no finished band include one of 4.76 Å, whose roughly relaxed middle lies at 4.53 eV.", "No barrier is given for all three directions, since Cd's sites don't join up in all three directions by hops of up to 6.3 Å, the longest that the search follows.", "The potential's own barrier has no value, since the top of a hop that may decide the barrier changes from 0.77 to 0.42 eV between supercells of 96 and 192 atoms. Taken as they stand, its energies give 0.77 eV in this supercell."]}, "run_times": {"this_property": ["The learned potential PET-MAD, relaxations and nudged elastic bands for a vacancy's hops, then single points of the smaller cell in PET-OMat (95 atoms, at least 2 paths, minima and saddles relaxed again with 191 atoms): 3.4 min on 16 vCPUs (AMD EPYC).", "The learned potential PET-MAD, finite-difference Hessian to precondition DFT's steps, 3 runs (95 atoms): 95 s to 2.1 min each on 4 vCPUs (AMD EPYC), summing to 5.5 min.", "r²SCAN single point (95 atoms, 4 k-points, charged cell): 41 s on 4 vCPUs (AMD EPYC).", "r²SCAN single point, 2 runs (95 atoms, 4 k-points, charged cell): 18 to 23 s each on 16 vCPUs (AMD EPYC).", "Together these used 90 vCPU-minutes."]}}